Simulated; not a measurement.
{"formula": "NbSe2", "space_group": "P6_3/mmc", "property": "phonon-limited electrical resistivity", "method": {"name": "An attempt at harmonic phonons and their coupling to the electrons by linear response in r²SCAN, without spin–orbit coupling", "program": "dft", "known_error": "In our tests, several metals that have been made had an imaginary phonon in PBEsol, and of the 48 that didn't, three had one in r²SCAN."}, "notes": ["The run wasn't on the structure given, but on the one to which it relaxes again in r²SCAN without dispersion forces or moments.", "The remaining notes are on the crystal's structure and ground state.", "r²SCAN+rVV10 can give a metal moments that are too large, or that the real one lacks, and can choose the wrong order."], "caution": "The crystal's structure or ground state is in some doubt; see the notes after the results.", "structure": {"cell": {"a": 3.472, "c": 12.994}, "sites": [["Nb", "2c", "1/3", "2/3", 0.25], ["Se", "4f", "1/3", "2/3", 0.6216]], "relaxed_in": "r²SCAN+rVV10", "starting_structure": "a calculated one from the Materials Project"}, "values": {"resistivity_300K_microohm_cm": null}, "ground_state": {"method": "r²SCAN+rVV10", "program": "dft", "energy_above_hull_meV_per_atom": 0, "magnetic_order": "ferromagnetic", "kind_of_order_is_decided_in_this_method": false}, "notes_on_the_results": {"notes": ["No value is given. The ground state has moments, which a run in PBEsol didn't keep, and this calculation is of the crystal without them.", "In r²SCAN it has an imaginary harmonic phonon, of 9.0i meV at q = (0.5, 0, 0) in the reciprocal axes of the cell that is given. The crystal may distort, or be held by its atoms' own motion, or the functional may be wrong. In that phonon, Nb has 68% of the atoms' mean square displacement and Se 32%. That displacement is 72% in the plane of a and b and 28% along c. Of the mean square motion between Nb and its nearest neighbours (Se), 4% is along the bonds and the rest across them. The run stops at the first phonon past about 2.5i meV, so any that it hadn't reached may be more strongly imaginary.", "The remaining notes are on the crystal's structure and ground state.", "The magnetic order is undecided, since the lowest states are too close to rank with confidence."]}, "run_times": {"this_property": ["r²SCAN single point (6 atoms, 98 k-points): 4 s on 4 vCPUs (AMD EPYC).", "r²SCAN relaxation (6 atoms, 363 k-points, 6 steps): 8 s on 4 vCPUs (AMD EPYC).", "r²SCAN relaxation (6 atoms, 784 k-points, 4 steps): 8 s on 16 vCPUs (AMD EPYC).", "r²SCAN DFPT electron–phonon coupling with its ground state, Boltzmann resistivity and Eliashberg equations, stopped early after an imaginary phonon (6 atoms, 128 k-points, 16-point q-mesh): 4.3 min on 16 vCPUs (AMD EPYC).", "Together these used 72 vCPU-minutes."]}}